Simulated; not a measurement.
{"formula": "AgZn2InTe4", "space_group": "I-42m", "property": "quasiparticle band gap", "method": {"name": "G₀W₀ from r²SCAN with the DFT code's correction for the incomplete basis, without phonons or spin–orbit coupling, but for the values that name the coupling", "program": "The DFT code, with the basis correction from", "known_error": "In our tests on 29 compounds of Ag, G₀W₀ from r²SCAN with the basis correction and the self-energy's diagonal alone missed 16 measured band gaps by 0.2 eV on average (by 7% in the median) and by 0.4 at worst, and was too wide in 4 and too narrow in 12. It lay from 0.27 eV below to 0.70 eV above the 13 measured optical gaps, which excitons can lower, and differed from them by 9% in the median. Spin–orbit coupling was included in those tests."}, "notes": ["For the gap with spin–orbit coupling, each band edge is moved as the coupling moves it in r²SCAN."], "values": {"band_gap_eV": 1.74, "gap_type": "direct", "valence_top_at": "Γ", "conduction_bottom_at": "Γ", "least_direct_gap_eV": 1.74, "numerical_error_eV": 0.25, "quasiparticle_weight_at_valence_top": 0.77, "quasiparticle_weight_at_conduction_bottom": 0.79, "gap_between_the_same_states_in_r²SCAN_eV": 1.11, "gap_between_the_same_states_with_bare_exchange_eV": 6.7, "band_gap_with_spin_orbit_eV": 1.5, "least_direct_gap_with_spin_orbit_eV": 1.5}, "structure": {"cell": {"a": 6.259, "c": 12.526}, "sites": [["Ag", "2a", 0, 0, 0], ["Zn", "4d", 0, 0.5, 0.25], ["In", "2b", 0, 0, 0.5], ["Te", "8i", 0.2472, 0.2472, 0.1335]], "relaxed_in": "r²SCAN+rVV10", "starting_structure": "a calculated one from the Materials Project"}, "ground_state": {"method": "r²SCAN+rVV10", "program": "dft", "energy_above_hull_meV_per_atom": 10, "band_gap_eV": 1.08, "band_gap_with_spin_orbit_eV": 0.84, "magnetic_order": "none"}, "notes_on_the_results": {"notes": ["G₀W₀ starts from r²SCAN without rVV10, whose gap on this structure is 1.11 eV.", "On 75 k-points, with the screening and the empty bands cut off at 100 eV, G₀W₀'s gap is an unconverged 1.61 eV between the final edge states. Extrapolating the mesh, from 32 and 75 points, changes that by +0.03 eV. The DFT code's own correction for the incomplete basis, taken from two further runs on that finer mesh, one without it and one with it and with the program's own choice of bands and screening cutoff, changes it by +0.10 eV. The numerical error is about ±0.25 eV, mostly from the basis. The basis's share of that error isn't measured for this crystal, but is taken as 40% of the correction, and at least 0.25 eV.", "The compact d levels of Ag and Zn converge very slowly with the basis in GW, so where they form a band edge, the gap rests on the DFT code's correction for that basis, and may be off by a few tenths of an eV. Its accuracy isn't established for Zn, where the error may be larger.", "As is usual, this G₀W₀ takes only the self-energy's diagonal, and linearises the quasiparticle equation. The weights Z are from the runs without the basis correction.", "The DFT code gives the quasiparticle levels and their correction for the basis, and our own scripts extrapolate them in k-points and interpolate them onto a denser mesh of k-points."]}, "run_times": {"this_property": ["G₀W₀@r²SCAN quasiparticle energies with their ground state (8 atoms, 32 k-points, 617 bands, 100 eV screening cutoff): 45 s on 4 vCPUs (Intel Xeon).", "G₀W₀@r²SCAN quasiparticle energies with their ground state (8 atoms, 75 k-points, 617 bands, 100 eV screening cutoff): 32 s on 16 vCPUs (AMD EPYC).", "r²SCAN+rVV10 single point with band energies (8 atoms, 36 k-points, bands at 10 k-points): 10 s on 4 vCPUs (Intel Xeon 6975P-C).", "G₀W₀@r²SCAN quasiparticle energies without the basis correction, with their ground state (8 atoms, 75 k-points, 617 bands, 100 eV screening cutoff): 2.8 min on 4 vCPUs (Intel Xeon).", "G₀W₀@r²SCAN quasiparticle energies with the basis correction, with their ground state (8 atoms, 75 k-points, 374 bands, 100 eV screening cutoff): 2.4 min on 4 vCPUs (Intel Xeon).", "r²SCAN single point, 2 runs (8 atoms): 7 s (36 k-points) and 28 s (147 k-points) on 4 vCPUs.", "r²SCAN single point with band energies, 2 runs (8 atoms, 36 k-points): 11 s (bands at 10 k-points) and 14 s (bands at 39 k-points) on 4 vCPUs (Intel Xeon 6975P-C).", "r²SCAN+SOC single point with band energies (8 atoms, 36 k-points, with a search for the band edges over many further k-points): 16 s on 16 vCPUs (Intel Xeon).", "Together these used 41 vCPU-minutes."]}}